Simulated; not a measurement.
{"material": "β-Al₁.₅In₀.₂₅Ga₀.₂₅O₃/β-Al₀.₅Ga₁.₅O₃ on β-Al₁.₅In₀.₂₅Ga₀.₂₅O₃(−201)", "family": "junctions of β-Ga₂O₃'s alloys", "design": {"substrate": "beta-Al1.5In0.25Ga0.25O3", "face": "-201", "first": "beta-Al1.5In0.25Ga0.25O3", "second": "beta-Al0.5Ga1.5O3"}, "junction": "β-Al₁.₅In₀.₂₅Ga₀.₂₅O₃/β-Al₀.₅Ga₁.₅O₃ on β-Al₁.₅In₀.₂₅Ga₀.₂₅O₃(−201)", "structure": "β-gallia", "substrate": "β-Al₁.₅In₀.₂₅Ga₀.₂₅O₃", "face": "(−201)", "method": {"program": "dft", "version": "0.2.0 for most permittivities and relaxations of superlattices", "settings": "PAW at 520 eV. Each layer is relaxed in r²SCAN as a strained bulk crystal. Its band edges are those of a dielectric-dependent hybrid, which is PBE0 with its share of exact exchange set once to the inverse of the layer's electronic permittivity in r²SCAN. r²SCAN adds the shifts from a finer k-mesh and from spin–orbit coupling. The potentials at the atoms of an r²SCAN superlattice line up the two layers, whose middles are held while the interfaces relax, and the barriers are the mean of its two interfaces'."}, "check_against_measurements": {"summary": "The barrier for electrons was compared with 10 measured junctions of β-(Al,Ga)₂O₃ on β-Ga₂O₃ (Bhuiyan et al., 2020, 2021 and 2023; Wakabayashi et al., 2018), each a valence offset from photoemission plus measured gaps, with up to 52% Al, which was rounded to eighths. Its mean error was 0.07 eV in a value and 0.12 eV in a change between two junctions, but nine of the ten come from one laboratory and are uncertain by 0.15 to 0.2 eV, and four are on (100), which isn't offered here since its calculated value depends by up to 0.2 eV on where the alloy's cell is cut. The barrier for holes, on which the type of alignment rests, failed its check, and the face's effect, alloys with In or more Al, other substrates and the gaps are unchecked.", "properties": {"barrier for electrons": {"bar": "met", "least_change_taken_as_resolved": "0.2 eV"}}, "failed": {"barrier for holes": "an error in a change of 0.133 eV, against a bar of 0.06 and 0.125 for predicting no change"}}, "warnings": "An alloy is one small ordered cell, the interfaces are undoped, and the atoms don't vibrate. Whether a layer could be grown, or would relax its strain, separate or take another structure, is untested.", "definitions": "The barrier for electrons is the second layer's conduction edge less the first's, and that for holes is the first's valence edge less the second's. Of the four methods, the last is the result, and the only one that the check against measurements speaks of. The substrate only sets the lattice in the plane. Strain is positive under tension, against a lattice that in an alloy is interpolated linearly between calculated ones.", "barriers_from_the_first_layer_into_the_second_eV": {"r²SCAN": {"electrons": -0.63, "holes": 0.145}, "HSE06": {"electrons": -0.556, "holes": 0.117}, "dielectric-dependent hybrid": {"electrons": -0.661, "holes": -0.096}, "that hybrid with spin–orbit coupling": {"electrons": -0.662, "holes": -0.096}}, "calculated_alignment": "between straddling and staggered, as one barrier is under 0.1 eV", "layers": [{"material": "β-Al₁.₅In₀.₂₅Ga₀.₂₅O₃", "is_an_ordered_model_of_an_alloy": true, "strains_along_the_cell_vectors_in_the_plane_percent": [0.0, 0.0], "principal_strains_in_the_plane_percent": [0.0, 0.0], "strain_along_the_growth_percent": 0.05, "mean_bonds_A": {"In–O": 2.127, "Al–O": 1.947, "Al–O in tetrahedra": 1.778, "Ga–O in tetrahedra": 1.824}, "electronic_permittivity_r2scan": 3.21, "share_of_exact_exchange": 0.312, "orbitals_of_the_edges_r2scan": {"valence": {"O 2p": 0.978, "Al 3p": 0.013}, "conduction": {"O 2s": 0.277, "O 2p": 0.119, "In 5s": 0.219, "Al 3s": 0.197, "Al 3p": 0.02, "Ga 4s": 0.158, "Ga 4p": 0.006}}, "gap_eV": {"r²SCAN": 3.886, "HSE06": 4.975, "dielectric-dependent hybrid": 6.357, "that hybrid with spin–orbit coupling": 6.357}, "structure_before_relaxing_A": {"symbols": ["O", "O", "O", "O", "O", "O", "O", "O", "O", "O", "O", "O", "In", "Al", "Al", "Al", "Al", "Ga", "Al", "Al"], "cell": [[14.581668, 0.0, 0.0], [0.0, 2.989, 0.0], [3.377849, 0.0, 4.614878]], "positions": [[3.255622, 0.0, 1.001429], [10.546455, 1.4945, 1.001429], [12.918819, 0.0, 1.015273], [5.627985, 1.4945, 1.015273], [8.127637, 0.0, 1.222943], [15.418471, 1.4945, 1.222943], [9.831879, 0.0, 3.391935], [2.541046, 1.4945, 3.391935], [5.040697, 0.0, 3.599605], [12.331531, 1.4945, 3.599605], [14.703895, 0.0, 3.613449], [7.413061, 1.4945, 3.613449], [4.978034, 0.0, 0.027689], [12.268868, 1.4945, 0.027689], [12.981482, 0.0, 4.587189], [5.690648, 1.4945, 4.587189], [14.569789, 0.0, 1.776728], [7.278955, 1.4945, 1.776728], [3.389727, 0.0, 2.83815], [10.680561, 1.4945, 2.83815]]}, "structure_after_relaxing_A": {"symbols": ["O", "O", "O", "O", "O", "O", "O", "O", "O", "O", "O", "O", "In", "Al", "Al", "Al", "Al", "Ga", "Al", "Al"], "cell": [[14.581668, 0.0, 0.0], [0.0, 2.989, 0.0], [3.401201, 0.0, 4.617231]], "positions": [[3.060027, 0.0, 1.080276], [10.655278, 1.4945, 0.969368], [12.950444, -0.0, 0.964897], [5.697221, 1.4945, 1.181013], [8.30232, -0.0, 1.197126], [15.30404, 1.4945, 1.263671], [10.097122, -0.0, 3.284581], [2.51021, 1.4945, 3.397741], [4.851044, 0.0, 3.715234], [12.425106, 1.4945, 3.629842], [14.730612, -0.0, 3.584162], [7.224386, 1.4945, 3.579163], [4.975164, -0.0, -0.030193], [12.290438, 1.4945, -0.020433], [13.112537, -0.0, 4.580573], [5.530742, 1.4945, 4.648814], [14.527339, 0.0, 1.780743], [7.400156, 1.4945, 1.737065], [3.295655, 0.0, 2.870034], [10.888844, 1.4945, 2.758629]]}}, {"material": "β-Al₀.₅Ga₁.₅O₃", "is_an_ordered_model_of_an_alloy": true, "strains_along_the_cell_vectors_in_the_plane_percent": [-0.11, -0.6], "principal_strains_in_the_plane_percent": [-0.6, -0.11], "strain_along_the_growth_percent": 0.19, "mean_bonds_A": {"Al–O": 1.937, "Ga–O": 1.986, "Ga–O in tetrahedra": 1.841}, "electronic_permittivity_r2scan": 3.55, "share_of_exact_exchange": 0.282, "orbitals_of_the_edges_r2scan": {"valence": {"O 2p": 0.984, "Ga 4p": 0.006, "Ga 3d": 0.006}, "conduction": {"O 2s": 0.308, "O 2p": 0.046, "Al 3s": 0.074, "Ga 4s": 0.558, "Ga 4p": 0.013}}, "gap_eV": {"r²SCAN": 3.402, "HSE06": 4.536, "dielectric-dependent hybrid": 5.599, "that hybrid with spin–orbit coupling": 5.599}, "structure_before_relaxing_A": {"symbols": ["O", "O", "O", "O", "O", "O", "O", "O", "O", "O", "O", "O", "Al", "Ga", "Al", "Ga", "Ga", "Ga", "Ga", "Ga"], "cell": [[14.581668, 0.0, 0.0], [0.0, 2.989, 0.0], [3.405617, 0.0, 4.661919]], "positions": [[3.261647, 0.0, 1.011637], [10.552481, 1.4945, 1.011637], [12.924928, 0.0, 1.025622], [5.634094, 1.4945, 1.025622], [8.134996, 0.0, 1.235409], [15.425829, 1.4945, 1.235409], [9.852289, 0.0, 3.426511], [2.561455, 1.4945, 3.426511], [5.062356, 0.0, 3.636297], [12.35319, 1.4945, 3.636297], [14.725637, 0.0, 3.650283], [7.434803, 1.4945, 3.650283], [4.978201, 0.0, 0.027972], [12.269034, 1.4945, 0.027972], [13.009084, 0.0, 4.633948], [5.71825, 1.4945, 4.633948], [14.58048, 0.0, 1.794839], [7.289646, 1.4945, 1.794839], [3.406804, 0.0, 2.86708], [10.697638, 1.4945, 2.86708]]}, "structure_after_relaxing_A": {"symbols": ["O", "O", "O", "O", "O", "O", "O", "O", "O", "O", "O", "O", "Al", "Ga", "Al", "Ga", "Ga", "Ga", "Ga", "Ga"], "cell": [[14.581668, 0.0, 0.0], [0.0, 2.989, 0.0], [3.398408, 0.0, 4.660789]], "positions": [[3.33124, -0.0, 0.985505], [10.497815, 1.4945, 1.008703], [12.898971, 0.0, 1.050948], [5.641618, 1.4945, 0.96684], [8.166056, -0.0, 1.197995], [15.439328, 1.4945, 1.227706], [9.814019, 0.0, 3.462794], [2.540747, 1.4945, 3.433083], [5.081105, -0.0, 3.609841], [12.338457, 1.4945, 3.693949], [14.648836, 0.0, 3.675284], [7.482261, 1.4945, 3.652087], [5.002945, -0.0, -0.00188], [12.240051, 1.4945, 0.022058], [12.97713, 0.0, 4.66267], [5.740024, 1.4945, 4.638731], [14.558085, 0.0, 1.816737], [7.283226, 1.4945, 1.787708], [3.42199, -0.0, 2.844052], [10.69685, 1.4945, 2.873081]]}}], "superlattice": {"thicknesses_A": {"β-Al₀.₅Ga₁.₅O₃": 14.0, "β-Al₁.₅In₀.₂₅Ga₀.₂₅O₃": 13.9}, "atoms_held": [1, 4, 7, 10, 13, 16, 19, 22, 25, 28, 31, 34, 37, 40, 43, 46, 49, 52, 55, 58, 61, 64, 67, 70, 73, 76, 79, 82, 85, 88, 91, 94, 97, 100, 103, 106, 109, 112, 115, 118], "structure_before_relaxing_A": {"symbols": ["O", "O", "O", "O", "O", "O", "O", "O", "O", "O", "O", "O", "O", "O", "O", "O", "O", "O", "O", "O", "O", "O", "O", "O", "O", "O", "O", "O", "O", "O", "O", "O", "O", "O", "O", "O", "Al", "Al", "Al", "Ga", "Ga", "Ga", "Al", "Al", "Al", "Ga", "Ga", "Ga", "Ga", "Ga", "Ga", "Ga", "Ga", "Ga", "Ga", "Ga", "Ga", "Ga", "Ga", "Ga", "O", "O", "O", "O", "O", "O", "O", "O", "O", "O", "O", "O", "O", "O", "O", "O", "O", "O", "O", "O", "O", "O", "O", "O", "O", "O", "O", "O", "O", "O", "O", "O", "O", "O", "O", "O", "In", "In", "In", "Al", "Al", "Al", "Al", "Al", "Al", "Al", "Al", "Al", "Al", "Al", "Al", "Ga", "Ga", "Ga", "Al", "Al", "Al", "Al", "Al", "Al"], "cell": [[14.581668, 0.0, 0.0], [0.0, 2.989, 0.0], [5.817159, 0.0, 27.83406]], "positions": [[3.33124, 0.0, 0.985505], [6.729648, 0.0, 5.646294], [10.128056, 0.0, 10.307083], [10.497815, 1.4945, 1.008703], [13.896223, 1.4945, 5.669492], [2.712963, 1.4945, 10.330281], [12.898971, 0.0, 1.050948], [1.715711, 0.0, 5.711737], [5.114119, 0.0, 10.372526], [5.641618, 1.4945, 0.96684], [9.040026, 1.4945, 5.627629], [12.438434, 1.4945, 10.288418], [8.166056, 0.0, 1.197995], [11.564464, 0.0, 5.858784], [14.962872, 0.0, 10.519573], [0.85766, 1.4945, 1.227706], [4.256068, 1.4945, 5.888495], [7.654476, 1.4945, 10.549284], [9.814019, 0.0, 3.462794], [13.212427, 0.0, 8.123583], [16.610835, 0.0, 12.784372], [2.540747, 1.4945, 3.433083], [5.939155, 1.4945, 8.093872], [9.337563, 1.4945, 12.754661], [5.081105, 0.0, 3.609841], [8.479513, 0.0, 8.27063], [11.877921, 0.0, 12.931419], [12.338457, 1.4945, 3.693949], [15.736865, 1.4945, 8.354738], [4.553605, 1.4945, 13.015527], [14.648836, 0.0, 3.675284], [3.465576, 0.0, 8.336073], [6.863984, 0.0, 12.996862], [7.482261, 1.4945, 3.652087], [10.880669, 1.4945, 8.312876], [14.279077, 1.4945, 12.973665], [10.820104, 0.0, 27.83218], [8.401353, 0.0, 4.658909], [11.799761, 0.0, 9.319698], [12.240051, 1.4945, 0.022058], [1.056791, 1.4945, 4.682847], [4.455199, 1.4945, 9.343636], [12.97713, 0.0, 4.66267], [16.375538, 0.0, 9.323459], [5.192278, 0.0, 13.984248], [5.740024, 1.4945, 4.638731], [9.138432, 1.4945, 9.29952], [12.53684, 1.4945, 13.960309], [14.558085, 0.0, 1.816737], [3.374825, 0.0, 6.477526], [6.773233, 0.0, 11.138315], [7.283226, 1.4945, 1.787708], [10.681634, 1.4945, 6.448497], [14.080042, 1.4945, 11.109286], [3.42199, 0.0, 2.844052], [6.820398, 0.0, 7.504841], [10.218806, 0.0, 12.16563], [10.69685, 1.4945, 2.873081], [14.095258, 1.4945, 7.53387], [2.911998, 1.4945, 12.194659], [13.255251, 0.0, 15.062643], [16.656452, 0.0, 19.679874], [5.475985, 0.0, 24.297105], [6.268834, 1.4945, 14.951735], [9.670035, 1.4945, 19.568966], [13.071236, 1.4945, 24.186197], [8.564, 0.0, 14.947264], [11.965201, 0.0, 19.564495], [15.366402, 0.0, 24.181726], [15.892445, 1.4945, 15.16338], [4.711978, 1.4945, 19.780611], [8.113179, 1.4945, 24.397842], [3.915876, 0.0, 15.179493], [7.317077, 0.0, 19.796724], [10.718278, 0.0, 24.413955], [10.917596, 1.4945, 15.246038], [14.318797, 1.4945, 19.863269], [17.719998, 1.4945, 24.4805], [5.710678, 0.0, 17.266948], [9.111879, 0.0, 21.884179], [12.51308, 0.0, 26.50141], [12.705434, 1.4945, 17.380108], [16.106635, 1.4945, 21.997339], [19.507836, 1.4945, 26.61457], [15.046268, 0.0, 17.697601], [18.447469, 0.0, 22.314832], [7.267002, 0.0, 26.932063], [8.038662, 1.4945, 17.612209], [11.439863, 1.4945, 22.22944], [14.841064, 1.4945, 26.846671], [10.344168, 0.0, 17.566529], [13.745369, 0.0, 22.18376], [17.14657, 0.0, 26.800991], [17.41961, 1.4945, 17.56153], [6.239143, 1.4945, 22.178761], [9.640344, 1.4945, 26.795992], [15.170388, 0.0, 13.952174], [3.989921, 0.0, 18.569405], [7.391122, 0.0, 23.186636], [7.903994, 1.4945, 13.961934], [11.305195, 1.4945, 18.579165], [14.706396, 1.4945, 23.196396], [8.726093, 0.0, 18.56294], [12.127294, 0.0, 23.180171], [15.528495, 0.0, 27.797402], [15.725966, 1.4945, 18.631181], [19.127167, 1.4945, 23.248412], [2.129541, 1.4945, 0.031583], [10.140895, 0.0, 15.76311], [13.542096, 0.0, 20.380341], [16.943297, 0.0, 24.997572], [17.59538, 1.4945, 15.719432], [6.414913, 1.4945, 20.336663], [9.816114, 1.4945, 24.953894], [13.490879, 0.0, 16.852401], [16.89208, 0.0, 21.469632], [5.711613, 0.0, 26.086863], [6.5024, 1.4945, 16.740996], [9.903601, 1.4945, 21.358227], [13.304802, 1.4945, 25.975458]]}, "structure_after_relaxing_A": {"symbols": ["O", "O", "O", "O", "O", "O", "O", "O", "O", "O", "O", "O", "O", "O", "O", "O", "O", "O", "O", "O", "O", "O", "O", "O", "O", "O", "O", "O", "O", "O", "O", "O", "O", "O", "O", "O", "Al", "Al", "Al", "Ga", "Ga", "Ga", "Al", "Al", "Al", "Ga", "Ga", "Ga", "Ga", "Ga", "Ga", "Ga", "Ga", "Ga", "Ga", "Ga", "Ga", "Ga", "Ga", "Ga", "O", "O", "O", "O", "O", "O", "O", "O", "O", "O", "O", "O", "O", "O", "O", "O", "O", "O", "O", "O", "O", "O", "O", "O", "O", "O", "O", "O", "O", "O", "O", "O", "O", "O", "O", "O", "In", "In", "In", "Al", "Al", "Al", "Al", "Al", "Al", "Al", "Al", "Al", "Al", "Al", "Al", "Ga", "Ga", "Ga", "Al", "Al", "Al", "Al", "Al", "Al"], "cell": [[14.581668, 0.0, 0.0], [0.0, 2.989, 0.0], [5.817159, 0.0, 27.83406]], "positions": [[3.280022, -0.0, 0.945326], [6.729648, 0.0, 5.646294], [10.109323, -0.0, 10.307967], [10.492107, 1.4945, 0.975199], [13.896223, 1.4945, 5.669492], [2.730087, 1.4945, 10.288185], [12.906248, -0.0, 1.016646], [1.715711, 0.0, 5.711737], [5.095688, 0.0, 10.407335], [5.648192, 1.4945, 0.953936], [9.040026, 1.4945, 5.627629], [12.403046, 1.4945, 10.261226], [8.167792, -0.0, 1.196722], [11.564464, 0.0, 5.858784], [14.973848, 0.0, 10.536365], [0.907394, 1.4945, 1.22471], [4.256068, 1.4945, 5.888495], [7.630329, 1.4945, 10.531327], [9.811929, -0.0, 3.452175], [13.212427, 0.0, 8.123583], [16.865597, 0.0, 12.69738], [2.548657, 1.4945, 3.440793], [5.939155, 1.4945, 8.093872], [9.264016, 1.4945, 12.749795], [5.066588, -0.0, 3.592947], [8.479513, 0.0, 8.27063], [11.747555, 0.0, 13.009355], [12.325933, 1.4945, 3.688169], [15.736865, 1.4945, 8.354738], [4.724187, 1.4945, 13.025986], [14.645512, -0.0, 3.659777], [3.465576, 0.0, 8.336073], [6.984131, 0.0, 13.020418], [7.477072, 1.4945, 3.651814], [10.880669, 1.4945, 8.312876], [14.056082, 1.4945, 12.887052], [10.809625, -0.0, 27.835801], [8.401353, 0.0, 4.658909], [11.775751, -0.0, 9.296538], [12.231858, 1.4945, -0.021951], [1.056791, 1.4945, 4.682847], [4.460762, 1.4945, 9.31623], [12.973912, -0.0, 4.643855], [16.375538, 0.0, 9.323459], [5.34765, 0.0, 13.997667], [5.727424, 1.4945, 4.620267], [9.138432, 1.4945, 9.29952], [12.372573, 1.4945, 14.04696], [14.578313, -0.0, 1.783025], [3.374825, 0.0, 6.477526], [6.776523, 0.0, 11.164839], [7.290233, 1.4945, 1.785432], [10.681634, 1.4945, 6.448497], [14.039936, 1.4945, 11.036616], [3.401618, -0.0, 2.806461], [6.820398, 0.0, 7.504841], [10.14309, -0.0, 12.168652], [10.69119, 1.4945, 2.843385], [14.095258, 1.4945, 7.53387], [3.14278, 1.4945, 12.103265], [13.307257, 0.0, 15.102503], [16.656452, 0.0, 19.679874], [5.49578, 0.0, 24.298189], [6.279695, 1.4945, 14.991952], [9.670035, 1.4945, 19.568966], [13.048897, 1.4945, 24.232422], [8.563261, 0.0, 14.977611], [11.965201, 0.0, 19.564495], [15.375655, -0.0, 24.158436], [15.874026, 1.4945, 15.168258], [4.711978, 1.4945, 19.780611], [8.148566, 1.4945, 24.427827], [3.914581, 0.0, 15.193171], [7.317077, 0.0, 19.796724], [10.703053, -0.0, 24.378166], [10.878017, 1.4945, 15.268402], [14.318797, 1.4945, 19.863269], [17.734942, 1.4945, 24.495652], [5.719092, 0.0, 17.289283], [9.111879, 0.0, 21.884179], [12.268136, -0.0, 26.589056], [12.707825, 1.4945, 17.383624], [16.106635, 1.4945, 21.997339], [19.587744, 1.4945, 26.621537], [15.060848, 0.0, 17.715747], [18.447469, 0.0, 22.314832], [7.391789, 0.0, 26.876422], [8.054737, 1.4945, 17.61855], [11.439863, 1.4945, 22.22944], [14.674569, 1.4945, 26.851561], [10.350552, 0.0, 17.584472], [13.745369, 0.0, 22.18376], [17.02601, -0.0, 26.783442], [17.421528, 1.4945, 17.562945], [6.239143, 1.4945, 22.178761], [9.86244, 1.4945, 26.865448], [15.173771, -0.0, 13.930039], [3.989921, 0.0, 18.569405], [7.413552, 0.0, 23.20751], [7.91543, 1.4945, 14.005158], [11.305195, 1.4945, 18.579165], [14.702673, 1.4945, 23.220099], [8.731492, 0.0, 18.583948], [12.127294, 0.0, 23.180171], [15.375067, -0.0, 27.797319], [15.738153, 1.4945, 18.648461], [19.127167, 1.4945, 23.248412], [2.296702, 1.4945, -0.048584], [10.122305, 0.0, 15.800438], [13.542096, 0.0, 20.380341], [16.93414, -0.0, 24.980349], [17.576059, 1.4945, 15.71834], [6.414913, 1.4945, 20.336663], [9.860962, 1.4945, 25.008802], [13.511818, 0.0, 16.889388], [16.89208, 0.0, 21.469632], [5.790435, 0.0, 26.082438], [6.508526, 1.4945, 16.775871], [9.903601, 1.4945, 21.358227], [13.098806, 1.4945, 26.055117]]}}, "run_times": ["r²SCAN relaxation of a strained layer in the DFT code, 2 runs (20 atoms): 19 to 24 s each on 16 vCPUs (AMD EPYC).", "r²SCAN bands and permittivity of a strained layer in the DFT code, 2 runs (20 atoms): 32 to 37 s each on 16 vCPUs (AMD EPYC).", "r²SCAN, HSE06, dielectric-dependent hybrid and spin–orbit levels of a strained layer in the DFT code, 2 runs (20 atoms): 33 to 61 s each on 16 vCPUs (AMD EPYC, Intel Xeon).", "r²SCAN relaxation of the superlattice (120 atoms): 64 s on 16 vCPUs (AMD EPYC)."]}